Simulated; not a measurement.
{"formula": "Rb2CdCl4", "space_group": "I4/mmm", "property": "Seebeck coefficient against doping and temperature", "of": {"carriers": "electrons"}, "method": {"name": "Boltzmann equation at a constant relaxation time, on r²SCAN's bands with spin–orbit coupling and without rVV10", "program": "The DFT code and BoltzTraP2 26.3.1", "known_error": "In our only tests with gaps over 1 eV in r²SCAN, on three oxides and TiCoSb, whose gaps reach 2.2 eV, it fell short of all 14 measured coefficients, typically by a third. Our checks add no k-points between the lines that a note describes, so a value can occasionally be off by several times what they show, above all where many bands cross near an edge, as in a supercell."}, "notes": ["Each mass is that of one parabolic band with as many electrons and the same conductivity or Seebeck coefficient.", "The values without an axis are for grains of all orientations side by side.", "While one sign of carrier conducts, the coefficient depends on how the relaxation time changes with energy, and not on its length. The second set of values has scattering in proportion to the density of states, which in doped crystals missed measurements by more, nearly always falling short, and sometimes had the wrong sign.", "The highest power factor is sought among the dopings of 10¹⁷ to 10²¹ per cm³ that give the coefficient the carriers' own sign, and leave the Fermi level within 0.5 eV of the gap.", "Doping only moves the Fermi level in the static crystal's bands, which is crude at 10²¹ per cm³. Phonon drag and polarons are left out, and whether the crystal can be so doped or so heated isn't calculated.", "The remaining notes are on the crystal's structure and ground state.", "The gap of a halide in r²SCAN+rVV10 is typically 25 to 35% too narrow, by our tests."], "caution": "Some of these results are doubtful; see the notes after them.", "structure": {"cell": {"a": 5.17, "c": 16.116}, "sites": [["Rb", "4e", 0, 0, 0.3605], ["Cd", "2a", 0, 0, 0], ["Cl", "4c", 0, 0.5, 0], ["Cl", "4e", 0, 0, 0.1613]], "relaxed_in": "r²SCAN+rVV10", "starting_structure": "a calculated one from the Materials Project"}, "values": {"net_doping_per_cm3": [1e+18, 1e+19, 1e+20, 1e+21], "seebeck_coefficient_microvolt_per_K": {"300 K": [-415, -224, -80, null], "600 K": [-514, -318, -146, null], "900 K": [-573, -376, -192, null]}, "seebeck_coefficient_with_scattering_by_density_of_states_microvolt_per_K": {"300 K": [-364, -176, -39, null], "600 K": [-453, -258, -91, null], "900 K": [-511, -315, -139, null]}, "seebeck_coefficient_by_axis_microvolt_per_K": {"a": {"300 K": [-418, -227, -84, null], "600 K": [-520, -325, -152, null], "900 K": [-581, -384, -199, null]}, "c": {"300 K": [-401, -209, -53, null], "600 K": [-476, -279, -92, null], "900 K": [-513, -315, -120, null]}}, "conductivity_over_relaxation_time_1e18_per_ohm_m_s": {"300 K": [0.054, 0.54, 5.0, null], "600 K": [0.051, 0.5, 4.7, null], "900 K": [0.047, 0.47, 4.5, null]}, "conductivity_over_relaxation_time_by_axis_1e18_per_ohm_m_s": {"a": {"300 K": [0.067, 0.67, 6.4, null], "600 K": [0.065, 0.65, 6.3, null], "900 K": [0.063, 0.63, 6.2, null]}, "c": {"300 K": [0.028, 0.28, 2.0, null], "600 K": [0.022, 0.21, 1.6, null], "900 K": [0.016, 0.16, 1.3, null]}}, "fermi_level_above_the_conduction_band_bottom_eV": {"300 K": [-0.06, 0.01, 0.13, null], "600 K": [-0.18, -0.05, 0.11, null], "900 K": [-0.32, -0.14, 0.08, null]}, "conductivity_mass_in_electron_masses": {"300 K": [0.52, 0.53, 0.57, null], "600 K": [0.56, 0.56, 0.59, null], "900 K": [0.59, 0.6, 0.62, null]}, "seebeck_mass_in_electron_masses": {"300 K": [0.54, 0.55, 0.6, null], "600 K": [0.58, 0.59, 0.63, null], "900 K": [0.62, 0.62, 0.64, null]}, "highest_power_factor_over_relaxation_time_1e10_W_per_m_K2_s": {"300 K": 3.3, "600 K": 10, "900 K": 18}, "doping_at_that_power_factor_per_cm3": {"300 K": 4e+19, "600 K": 2e+20, "900 K": 2e+20}, "seebeck_coefficient_at_that_power_factor_microvolt_per_K": {"300 K": -126, "600 K": -119, "900 K": -139}, "gap_of_these_bands_eV": 3.88}, "ground_state": {"method": "r²SCAN+rVV10", "program": "dft", "energy_above_hull_meV_per_atom": 16, "magnetic_order": "none"}, "notes_on_the_results": {"notes": ["The bands have a gap of 3.88 eV, against a gap of 3.88 eV without spin–orbit coupling.", "Within 0.3 eV of their bottom, the conduction bands have minima at Γ (one valley).", "The sums count the calculated bands' states within 1.2 eV of the band edges, with BoltzTraP2's limit on the Fermi function's argument (fd._FD_XMAX) set to 60. For the second set, our script finds the mean squared velocity at each energy in bins of 0.005 meV, on up to eight randomly shifted k-meshes.", "BoltzTraP2 interpolated the bands from 345 k-points that symmetry leaves distinct, and misses further points near the edges by about 1 meV. The crystal's lattice planes lie up to 8.1 Å apart, so each k-point near a band edge was put on a line of 16 across the zone, at right angles to those planes. As a check, the sums were repeated with lines of half as many, and with a Fourier series that is smoother from one line to the next, each time with other random shifts. That changes the given tables of Seebeck coefficients and conductivities by 1% or less, with a coefficient's size taken as at least 86 μV/K and at most 500.", "A null Seebeck coefficient at one doping is where the Fermi level would lie over 0.5 eV beyond the gap, which wasn't calculated.", "The remaining notes are on the crystal's structure and ground state.", "Learned potentials relaxed some other structures of this formula and put them higher, and DFT didn't calculate them, so one may still be lower."]}, "run_times": {"this_property": ["r²SCAN single point, 2 runs (7 atoms): 6 s (75 k-points) and 11 s (200 k-points) on 4 vCPUs (AMD EPYC).", "r²SCAN single point with band energies, 2 runs (7 atoms, 75 k-points): 8 s (bands at 14 k-points) and 11 s (bands at 50 k-points) on 4 vCPUs (AMD EPYC).", "r²SCAN+SOC single point with band energies, 3 runs (7 atoms, 75 k-points): from 5 s (bands at 32 k-points) to 11 s (bands at 118 k-points) on 16 vCPUs (AMD EPYC), summing to 22 s.", "r²SCAN+SOC single point with band energies (7 atoms, 75 k-points, bands at 214 k-points): 6.2 min on 4 vCPUs (Intel Xeon).", "BoltzTraP2, band interpolation and Boltzmann transport, 3 runs (7 atoms, 9 bands): from 18 s (345 irreducible k-points) to 27 s (222 irreducible k-points) on 4 vCPUs (AMD EPYC), summing to 66 s.", "BoltzTraP2, band interpolation and search for valleys (7 atoms, 9 bands, 137 irreducible k-points): 2 s on 4 vCPUs (AMD EPYC).", "Together these used 38 vCPU-minutes."]}}